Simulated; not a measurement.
{"formula": "LaTeO4F", "space_group": "C2/m", "property": "phonon spectrum", "method": {"name": "harmonic phonons by finite displacements in r²SCAN", "program": "The DFT code for the forces and phonopy 4.13 for the interpolation, with our own scripts for the force constants and sums", "known_error": "In our tests of r²SCAN on insulators without moments, the highest optical frequency at Γ, without any longitudinal shift, was typically 1.3% from the measured one (91 crystals) and the entropy at 298 K 1.2% (62), with nine in ten within about 6 and 4%, but one soft polar mode was 30% too low."}, "notes": ["The force constants are from frozen waves at 6 distinct wavevectors, on a superlattice that is at least 12 Å across.", "The LO–TO splitting is from Born charges and ε∞ found by perturbation theory with r²SCAN.", "The optical frequencies at Γ are without the shift of the longitudinal modes.", "The sums over the modes are given whether or not the crystal survives to each temperature, and leave out anharmonicity and thermal expansion.", "An instability between the calculated wavevectors could be missed, as could a weak one to a uniform strain.", "The Debye temperature is that of a Debye spectrum with the same mean frequency, and can lie far from the usual one, which rests on the sound waves.", "Wavevectors q are in the reciprocal axes of the conventional cell.", "The values leave out spin–orbit coupling.", "The remaining notes are on the crystal's structure and ground state.", "The gap in r²SCAN is typically 20 to 30% too narrow, by our tests."], "caution": "Some of these results are doubtful; see the notes after them.", "structure": {"cell": {"a": 9.776, "b": 7.667, "c": 7.226, "beta": 105.98}, "sites": [["La", "4i", 0.2051, 0, 0.1199], ["Te", "4i", 0.3488, 0, 0.7151], ["O", "4i", 0.2364, 0, 0.4717], ["O", "4i", 0.4635, 0, 0.2659], ["O", "8j", 0.1945, 0.3205, 0.1439], ["F", "4i", 0.0234, 0, 0.8318]], "relaxed_in": "r²SCAN", "starting_structure": "a calculated one from the Alexandria database"}, "values": {"has_imaginary_modes": null, "highest_frequency_cm-1": 903, "optical_frequencies_at_gamma_cm-1": [47, 52, 60, 78, 92, 97, 108, 113, 122, 128, 139, 139, 155, 171, 185, 198, 203, 232, 234, 241, 264, 273, 283, 284, 296, 302, 316, 316, 366, 374, 404, 753, 774, 792, 810, 834, 835, 839, 854], "highest_longitudinal_frequency_at_gamma_cm-1": 903, "frequencies_at_zone_boundary_cm-1": {"q = (0, 0, 1/2)": [12, 39, 49, 59, 61, 78, 79, 95, 98, 106, 115, 117, 136, 137, 140, 150, 174, 179, 201, 202, 223, 251, 262, 264, 278, 279, 285, 289, 314, 318, 333, 363, 369, 437, 754, 774, 802, 808, 833, 836, 843, 896], "q = (1, 0, 0)": [21, 29, 51, 64, 64, 74, 76, 94, 100, 111, 115, 122, 131, 134, 142, 157, 176, 192, 192, 212, 219, 234, 247, 267, 270, 276, 289, 301, 308, 323, 351, 371, 384, 388, 752, 778, 813, 816, 834, 834, 848, 873], "q = (1, 0, 1/2)": [36, 61, 62, 63, 80, 81, 96, 100, 105, 108, 113, 126, 128, 131, 140, 144, 172, 188, 194, 211, 229, 231, 251, 253, 281, 283, 283, 299, 320, 325, 337, 365, 385, 389, 753, 777, 796, 822, 833, 835, 860, 872], "q = (1/2, 1/2, 0)": [40, 44, 50, 70, 79, 82, 89, 90, 93, 102, 115, 121, 133, 143, 158, 169, 177, 179, 183, 201, 235, 236, 247, 273, 274, 277, 282, 298, 311, 321, 354, 368, 376, 405, 780, 792, 802, 807, 833, 835, 843, 878], "q = (1/2, 1/2, 1/2)": [48, 54, 67, 70, 81, 89, 92, 92, 103, 107, 109, 116, 137, 149, 151, 164, 169, 181, 186, 201, 228, 246, 252, 270, 275, 279, 289, 293, 308, 330, 341, 362, 382, 395, 775, 777, 797, 816, 831, 837, 865, 866]}, "dispersion_cm-1": {"(ζ, 0, 0)": {"ζ = 0": [0, 0, 0, 47, 52, 60, 78, 92, 97, 108, 113, 122, 129, 139, 155, 158, 173, 185, 198, 203, 234, 241, 243, 264, 283, 284, 285, 296, 304, 316, 366, 367, 374, 430, 753, 774, 802, 810, 834, 837, 839, 895], "ζ = 1/2*": [20, 37, 39, 55, 71, 77, 83, 85, 93, 94, 110, 124, 126, 134, 142, 163, 178, 183, 194, 207, 224, 237, 249, 273, 274, 280, 281, 303, 303, 323, 361, 372, 378, 409, 752, 776, 807, 814, 834, 836, 843, 886], "ζ = 1": [21, 29, 51, 64, 64, 74, 76, 94, 100, 111, 115, 122, 131, 134, 142, 157, 176, 192, 192, 212, 219, 234, 247, 267, 270, 276, 289, 301, 308, 323, 351, 371, 384, 388, 752, 778, 813, 816, 834, 834, 848, 873]}, "(0, ζ, 0)": {"ζ = 0": [0, 0, 0, 47, 52, 60, 78, 92, 97, 109, 113, 122, 128, 139, 155, 168, 171, 185, 198, 211, 232, 241, 263, 264, 273, 283, 296, 302, 316, 317, 319, 366, 374, 404, 774, 792, 810, 828, 834, 835, 839, 854], "ζ = 1/2*": [17, 32, 58, 62, 74, 77, 81, 103, 109, 110, 114, 120, 135, 149, 155, 170, 173, 180, 186, 205, 227, 239, 250, 270, 271, 275, 287, 304, 308, 322, 341, 369, 384, 396, 774, 798, 801, 822, 833, 835, 845, 863], "ζ = 1": [21, 29, 51, 64, 64, 74, 76, 94, 100, 111, 115, 122, 131, 134, 142, 157, 176, 192, 192, 212, 219, 234, 247, 267, 270, 276, 289, 301, 308, 323, 351, 371, 384, 388, 752, 778, 813, 816, 834, 834, 848, 873]}, "(0, 0, ζ)": {"ζ = 0": [0, 0, 0, 47, 52, 60, 78, 92, 97, 108, 113, 122, 133, 139, 155, 158, 174, 185, 198, 203, 234, 241, 245, 264, 283, 284, 291, 296, 308, 316, 327, 366, 374, 441, 753, 774, 799, 810, 834, 839, 839, 896], "ζ = 1/4*": [8, 25, 48, 55, 55, 61, 84, 85, 101, 102, 114, 129, 131, 139, 139, 160, 174, 183, 199, 203, 226, 247, 254, 264, 282, 282, 285, 293, 313, 316, 330, 364, 372, 439, 753, 774, 801, 810, 834, 837, 841, 896], "ζ = 1/2": [12, 39, 49, 59, 61, 78, 79, 95, 98, 106, 115, 117, 136, 137, 140, 150, 174, 179, 201, 202, 223, 251, 262, 264, 278, 279, 285, 289, 314, 318, 333, 363, 369, 437, 754, 774, 802, 808, 833, 836, 843, 896]}}, "density_of_states": {"bin_width_cm-1": 50, "percent_of_modes": [4, 16, 14, 11, 8, 13, 7, 6, 1, 0, 0, 0, 0, 0, 0, 6, 10, 3, 0]}, "mean_frequency_cm-1": 312, "mean_frequency_by_element_cm-1": {"La": 136, "Te": 232, "O": 395, "F": 237}, "debye_temperature_of_the_mean_frequency_K": 599, "widest_gap_cm-1": 303, "branch_groups": [{"branches": 20, "range_cm-1": [0, 212], "kinetic_energy_percent": {"O": 40, "La": 27, "Te": 21, "F": 12}}, {"branches": 14, "range_cm-1": [219, 449], "kinetic_energy_percent": {"O": 62, "F": 26}}, {"branches": 8, "range_cm-1": [752, 903], "kinetic_energy_percent": {"O": 90}}], "zero_point_energy_meV_per_atom": 58.1, "vibrational_free_energy_meV_per_atom": {"50 K": 57, "100 K": 54, "200 K": 39, "298 K": 15, "600 K": -95, "1000 K": -296}, "vibrational_entropy_J_per_K_mol_atoms": {"50 K": 3.4, "100 K": 9.3, "200 K": 19.4, "298 K": 26.8, "600 K": 42.1, "1000 K": 54.2}, "isochoric_heat_capacity_J_per_K_mol_atoms": {"50 K": 5.8, "100 K": 11.5, "200 K": 17.2, "298 K": 20.0, "600 K": 23.2, "1000 K": 24.3}, "isochoric_specific_heat_at_298_K_J_per_g_K": 0.4, "mean_on_site_force_constant_N_per_m": {"La": 199, "Te": 857, "O": 227, "F": 79}, "rms_displacement_along_one_axis_at_298_K_Å": null, "rms_displacement_along_one_axis_at_0_K_Å": null, "rms_displacement_by_axis_at_298_K_Å": null}, "ground_state": {"method": "r²SCAN", "program": "dft", "energy_above_hull_meV_per_atom": 114, "magnetic_order": "none"}, "notes_on_the_results": {"notes": ["No mode is imaginary at the wavevectors that were calculated. Between them the interpolation dips to 13i cm⁻¹ in a few modes, which is probably its own error. Calculated directly at q = (1/4, 0, −1/4), where it gave 13i, the lowest mode is 9 cm⁻¹.", "The zone's boundary is listed only where a wave doubles the cell. The softest mode there has 43% of its kinetic energy on Te, 31% on La and 21% on O, and moves the atoms mostly along b. O moves furthest.", "The displacements are unsettled and may be far off, and the sums at 50 to 200 K are less sure than the rest, since they rest on the longest waves, which the interpolation makes too soft.", "A mode at Γ or on the zone's boundary is too soft, beside the calculation's noise, to be sure of its frequency or that it's real.", "The dispersion's lines are in the reciprocal axes of the conventional cell, and run from Γ up to the wave that doubles the primitive cell. A point with * is interpolated, which is least sure for the lowest branches, and can make a real mode imaginary. At ζ = 0 the longitudinal modes have their shift for that direction. Here the interpolation may well make the lowest modes too soft."]}, "run_times": {"this_property": ["r²SCAN single point, 28 runs (14 atoms): from 20 s to 40 s (both of those: 4×4×4 k-mesh) on 4 vCPUs (Intel Xeon), summing to 14 min.", "r²SCAN single point, 94 runs: from 9 s (28 atoms, 32 k-points) to 83 s (112 atoms, 9 k-points) on 16 vCPUs, summing to 33 min.", "r²SCAN DFPT permittivity and Born charges with their ground state (14 atoms, 45 k-points, further k-points of its own for the field's response): 14 s on 16 vCPUs (Intel Xeon).", "phonopy, phonon spectrum and thermal properties from given force constants (14 atoms): 7 s on 4 vCPUs (Intel Xeon).", "phonopy, phonon density of states from given force constants (14 atoms): 2 s on 4 vCPUs (AMD EPYC).", "phonopy, phonon dispersion from given force constants (14 atoms): 2 s on 4 vCPUs (AMD EPYC).", "Together these used 9.8 vCPU-hours."]}}